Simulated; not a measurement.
{"formula": "Sc2Mn3Ge", "space_group": "Ama2", "property": "altermagnetism and spin splitting", "method": {"name": "r²SCAN", "program": "dft", "known_error": "Its classing of a given order agreed with a second analysis for all 137 antiferromagnets in our tests, so it is as sure as the calculated order and structure."}, "notes": ["These values belong to the calculated collinear order, which may well not be the real one, and another order would have others.", "The remaining notes are on the crystal's structure and ground state.", "r²SCAN can give a metal moments that are too large, or that the real one lacks, and can choose the wrong order.", "r²SCAN's large moments on Mn made several metals' volumes over 5% too large in our tests."], "caution": "The crystal's structure or ground state is in some doubt; see the notes after the results.", "structure": {"cell": {"a": 8.376, "b": 9.153, "c": 5.252}, "sites": [["Sc", "8c", 0.0644, 0.1701, 0], ["Mn", "4b", 0.25, 0.1715, 0.4925], ["Mn", "4b", 0.25, 0.413, 0.7153], ["Mn", "4b", 0.25, 0.4171, 0.2308], ["Ge", "4a", 0, 0, 0.4631]], "relaxed_in": "r²SCAN", "starting_structure": "a calculated one from the Alexandria database"}, "values": {"is_altermagnet": false, "largest_spin_moment_within_a_sphere_μB": 3.48}, "ground_state": {"method": "r²SCAN", "program": "dft", "energy_above_hull_meV_per_atom": 66, "magnetic_order": "antiferromagnetic"}, "notes_on_the_results": {"notes": ["In the calculated order, spins are opposed in all of the Mn1–Mn2 pairs at 2.50 Å and in all of the Mn2–Mn3 pairs at 2.54 Å. An element's sites are numbered as they come in the structure. The real crystal's pattern can be another.", "It isn't an altermagnet, since a translation takes one spin's atoms to the other's, which makes the two spins' bands the same at every k-point. None of the orders that were searched is one.", "The remaining notes are on the crystal's structure and ground state.", "The crystal's relaxation began in space group P6_3/mmc with 12 atoms in the primitive cell, and didn't keep that symmetry.", "A non-collinear magnetic order, of which none was calculated, is likely to be lower.", "Against the structure on which the magnetic orders were first compared, the lowest one's relaxation strains the crystal by up to 2.5% and shifts atoms by up to 0.11 Å."]}}